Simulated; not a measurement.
{"material": "amorphous Ti₀.₆Al₀.₄O₁.₈ on Ge", "family": "amorphous insulators on silicon, germanium and other cubic channels", "design": {"channel": "Ge", "host": "Ti", "guest": "Al", "share": 0.4, "nitrogen": 0}, "what": "one periodic stack of amorphous Ti₀.₆Al₀.₄O₁.₈ and Ge(001), with two interfaces", "formula": "Al20Ti30Ge88O106", "method": "A stack is periodic, with two abrupt interfaces on Ge(001), and has no native oxide, interlayer, hydrogen or fixed charge. The insulator has just enough extra anions to take the electrons of the faces' cut bonds. The insulator was melted and quenched between the faces by the learned potential PET-MAD, with every mass set to 25 u, under restraints that keep the channel whole, its back bonds free of anions, the anions apart and the film unpolarised. Then r²SCAN relaxed it for up to about eight steps at one k-point, with the channel's inner planes held, and lined up the two sides by the potentials at their atoms. The insulator's edges are medians over 6 cells of the glass alone, which PET-MAD quenched and r²SCAN relaxed. They are from PBE0 with 1/ε∞ of exact exchange, in one snapshot of PET-MAD's zero-point and 300 K vibrations. The channel's edges are HSE06's at r²SCAN's lattice, with the valence edge raised as spin–orbit coupling raises r²SCAN's. The code is our DFT code, but for the channel's lattice and spin–orbit shift and the glass's ε∞, which are VASP's.", "check_against_measurements": {"summary": "This method failed its check, against internal photoemission from one group on 12 channels and photoemission from seven groups on silicon. Between channels, a change in the insulator's conduction edge over the channel's valence edge was 0.68 eV off (root mean square), where 0.5 was allowed and predicting no change gives 0.70. A change of insulator was 0.69 eV off for electrons, against 0.64, and 0.87 for holes, against 0.92. Without silica, both were about twice as far off as predicting no change. Against internal photoemission, the conduction edges of insulators other than silica lay 0.5 eV too low on silicon, on average, and 0.5 eV too high on germanium. Barriers for holes were 0.7 eV too high on average, and Al₂O₃'s and HfO₂'s on silicon 0.9 to 2.3 eV too high. Nine of the alloy channels weren't compared, SiGe among them. The channel's gap, which the barrier for electrons subtracts, is unchecked, as are the density, the permittivity and the bonds.", "properties": {}}, "caveats": ["The potential feels no long-range field, and it sets where the ions near the interface end up, and so the interface's dipole. Melting eight pairs again in r²SCAN moved their mean barriers by up to 0.7 eV, and the standard errors leave that out.", "A stack has a gap if r²SCAN gives it over 0.3 eV at its one k-point. The others are averaged in, and the mean is unsound if they are the majority.", "By our own rule, a cell is partly crystallised if its cations' strongest Bragg peak is over half a perfect crystal's. Glassy ones have 0.15 to 0.4 of it, and some lie between.", "The hybrid's gaps of these glasses can miss those of real films by about 2 eV either way. Silica's is 9.9 eV against a measured 8.9 (Afanas'ev and Stesmans, 2000)."], "this_stack": {"electron_barrier_ev": 1.176, "hole_barrier_ev": 3.552, "r2scan_gap_at_one_k_point_ev": 0.87}, "mean_of_all_stacks": {"electron_barrier_ev": 1.26, "hole_barrier_ev": 3.468, "percent_with_a_gap": 100.0}, "partly_crystallised": false, "strongest_bragg_peak_of_the_cations": 0.208, "mean_atom_of_the_channel_faces": {"bonds_to_insulator_anions": 2.0, "bonds_to_insulator_cations": 0.0, "bonds_along_the_face": 0.0, "share_with_under_four_bonds": 0.0}, "largest_force_left_ev_angstrom": 0.117, "quench_ps": 13.8, "structure_from_learned_potential": {"lattice_angstrom": [[11.361, 0.0, 0.0], [0.0, 11.361, 0.0], [0.0, 0.0, 32.1]], "sites_fractional": [["Ge", 0.9695, 0.9843, 0.4316], ["Ge", 0.2801, 0.2632, 0.4437], ["Ge", 0.0267, 0.5174, 0.4339], ["Ge", 0.2201, 0.7472, 0.446], ["Ge", 0.5478, 0.0137, 0.4489], ["Ge", 0.7444, 0.2393, 0.4468], ["Ge", 0.4813, 0.4819, 0.44], ["Ge", 0.7679, 0.7757, 0.4383], ["Ge", 0.1346, 0.3655, 0.3971], ["Ge", 0.3896, 0.1147, 0.4038], ["Ge", 0.1235, 0.8764, 0.3957], ["Ge", 0.3731, 0.6371, 0.4025], ["Ge", 0.6271, 0.3714, 0.4], ["Ge", 0.8644, 0.1334, 0.3943], ["Ge", 0.6293, 0.8821, 0.3952], ["Ge", 0.8746, 0.6263, 0.3968], ["Ge", 0.0013, 0.2506, 0.3538], ["Ge", 0.2554, 0.0032, 0.3561], ["Ge", 0.9995, 0.7503, 0.3527], ["Ge", 0.2545, 0.5047, 0.3554], ["Ge", 0.5017, 0.2462, 0.3558], ["Ge", 0.7499, 0.0033, 0.351], ["Ge", 0.4997, 0.7519, 0.3555], ["Ge", 0.748, 0.4981, 0.3552], ["Ge", 0.125, 0.125, 0.3097], ["Ge", 0.375, 0.375, 0.3097], ["Ge", 0.125, 0.625, 0.3097], ["Ge", 0.375, 0.875, 0.3097], ["Ge", 0.625, 0.125, 0.3097], ["Ge", 0.875, 0.375, 0.3097], ["Ge", 0.625, 0.625, 0.3097], ["Ge", 0.875, 0.875, 0.3097], ["Ge", 0.0, 0.0, 0.2654], ["Ge", 0.25, 0.25, 0.2654], ["Ge", 0.0, 0.5, 0.2654], ["Ge", 0.25, 0.75, 0.2654], ["Ge", 0.5, 0.0, 0.2654], ["Ge", 0.75, 0.25, 0.2654], ["Ge", 0.5, 0.5, 0.2654], ["Ge", 0.75, 0.75, 0.2654], ["Ge", 0.125, 0.375, 0.2212], ["Ge", 0.375, 0.125, 0.2212], ["Ge", 0.125, 0.875, 0.2212], ["Ge", 0.375, 0.625, 0.2212], ["Ge", 0.625, 0.375, 0.2212], ["Ge", 0.875, 0.125, 0.2212], ["Ge", 0.625, 0.875, 0.2212], ["Ge", 0.875, 0.625, 0.2212], ["Ge", 0.0, 0.25, 0.177], ["Ge", 0.25, 0.0, 0.177], ["Ge", 0.0, 0.75, 0.177], ["Ge", 0.25, 0.5, 0.177], ["Ge", 0.5, 0.25, 0.177], ["Ge", 0.75, 0.0, 0.177], ["Ge", 0.5, 0.75, 0.177], ["Ge", 0.75, 0.5, 0.177], ["Ge", 0.125, 0.125, 0.1327], ["Ge", 0.375, 0.375, 0.1327], ["Ge", 0.125, 0.625, 0.1327], ["Ge", 0.375, 0.875, 0.1327], ["Ge", 0.625, 0.125, 0.1327], ["Ge", 0.875, 0.375, 0.1327], ["Ge", 0.625, 0.625, 0.1327], ["Ge", 0.875, 0.875, 0.1327], ["Ge", 0.0017, 0.9968, 0.0853], ["Ge", 0.2465, 0.2557, 0.0869], ["Ge", 0.9982, 0.5035, 0.0871], ["Ge", 0.2524, 0.7457, 0.0856], ["Ge", 0.5007, 0.9999, 0.0915], ["Ge", 0.7508, 0.2493, 0.0887], ["Ge", 0.4985, 0.5015, 0.0849], ["Ge", 0.7553, 0.7468, 0.0862], ["Ge", 0.1201, 0.3826, 0.0412], ["Ge", 0.3793, 0.1255, 0.0492], ["Ge", 0.124, 0.8651, 0.0396], ["Ge", 0.3808, 0.6307, 0.0363], ["Ge", 0.6239, 0.3682, 0.0437], ["Ge", 0.8805, 0.1329, 0.0433], ["Ge", 0.6271, 0.8802, 0.048], ["Ge", 0.8805, 0.6247, 0.0382], ["Ge", 0.9781, 0.2756, 0.9957], ["Ge", 0.2741, 0.9872, 0.0063], ["Ge", 0.0205, 0.7287, 0.9861], ["Ge", 0.2326, 0.5178, 0.9937], ["Ge", 0.5155, 0.2212, 0.0008], ["Ge", 0.7308, 0.0235, 0.0053], ["Ge", 0.4924, 0.7928, 0.9968], ["Ge", 0.763, 0.4757, 0.0], ["O", 0.1109, 0.6089, 0.6059], ["O", 0.7827, 0.4367, 0.6216], ["O", 0.4549, 0.5633, 0.7309], ["O", 0.8304, 0.4321, 0.6974], ["Al", 0.6195, 0.8412, 0.5262], ["Al", 0.3368, 0.3157, 0.9257], ["Ti", 0.0532, 0.0583, 0.8434], ["O", 0.3506, 0.579, 0.5868], ["Al", 0.8804, 0.3359, 0.6525], ["O", 0.5803, 0.8774, 0.6424], ["O", 0.8242, 0.284, 0.4904], ["O", 0.7656, 0.817, 0.8832], ["O", 0.1044, 0.7445, 0.881], ["O", 0.0832, 0.0239, 0.8953], ["O", 0.2647, 0.9457, 0.6422], ["O", 0.9741, 0.4795, 0.4834], ["O", 0.6821, 0.5244, 0.9569], ["O", 0.7094, 0.9386, 0.8154], ["O", 0.2163, 0.0718, 0.9677], ["O", 0.7714, 0.944, 0.9605], ["O", 0.4518, 0.1263, 0.8625], ["O", 0.037, 0.3723, 0.6366], ["Ti", 0.9866, 0.0928, 0.5289], ["Ti", 0.4931, 0.9566, 0.7371], ["O", 0.4499, 0.0923, 0.6455], ["O", 0.2236, 0.5354, 0.8778], ["Ti", 0.37, 0.4173, 0.601], ["O", 0.0421, 0.0348, 0.6371], ["O", 0.6281, 0.3585, 0.7551], ["Al", 0.7459, 0.7766, 0.7289], ["O", 0.9926, 0.716, 0.5257], ["O", 0.6222, 0.1797, 0.8139], ["Ti", 0.6664, 0.4792, 0.902], ["O", 0.171, 0.8158, 0.585], ["O", 0.4465, 0.2567, 0.955], ["O", 0.2406, 0.217, 0.899], ["O", 0.8157, 0.4984, 0.7866], ["O", 0.9072, 0.2253, 0.6057], ["O", 0.8734, 0.8801, 0.4553], ["Ti", 0.6775, 0.9056, 0.9166], ["O", 0.705, 0.8759, 0.5696], ["Ti", 0.4588, 0.4456, 0.6917], ["O", 0.9702, 0.223, 0.684], ["Ti", 0.24, 0.056, 0.7603], ["O", 0.5338, 0.8647, 0.8714], ["O", 0.3967, 0.8332, 0.706], ["O", 0.6392, 0.2182, 0.5836], ["O", 0.2133, 0.8086, 0.4952], ["O", 0.4381, 0.2951, 0.7131], ["O", 0.4005, 0.3495, 0.8739], ["O", 0.6892, 0.6676, 0.6215], ["Ti", 0.442, 0.9288, 0.6232], ["O", 0.8722, 0.381, 0.9786], ["O", 0.1433, 0.6313, 0.9628], ["Al", 0.858, 0.9483, 0.7969], ["O", 0.0282, 0.2234, 0.9489], ["O", 0.0492, 0.8361, 0.6836], ["O", 0.9673, 0.4619, 0.5582], ["Al", 0.0783, 0.4623, 0.5957], ["O", 0.0144, 0.2117, 0.8496], ["O", 0.6451, 0.6776, 0.808], ["O", 0.796, 0.8388, 0.6823], ["O", 0.659, 0.0441, 0.8883], ["O", 0.2277, 0.2135, 0.6623], ["O", 0.3797, 0.2607, 0.5634], ["Ti", 0.4844, 0.1664, 0.5927], ["Al", 0.372, 0.1849, 0.6811], ["O", 0.563, 0.7016, 0.5461], ["O", 0.5495, 0.5256, 0.4849], ["Al", 0.2098, 0.6624, 0.9086], ["O", 0.9495, 0.7723, 0.9407], ["O", 0.597, 0.0909, 0.724], ["O", 0.2176, 0.7128, 0.6624], ["Al", 0.1476, 0.9723, 0.6005], ["Ti", 0.0841, 0.2059, 0.6425], ["O", 0.8317, 0.8113, 0.7724], ["O", 0.5387, 0.4773, 0.589], ["O", 0.5356, 0.933, 0.4945], ["Ti", 0.5463, 0.2284, 0.7642], ["O", 0.7324, 0.2381, 0.6566], ["Ti", 0.7951, 0.3847, 0.7502], ["Al", 0.748, 0.7736, 0.8266], ["Ti", 0.785, 0.1345, 0.5969], ["O", 0.3619, 0.074, 0.7217], ["O", 0.1399, 0.6138, 0.4488], ["O", 0.372, 0.3821, 0.4581], ["O", 0.4698, 0.0111, 0.5753], ["O", 0.6389, 0.1341, 0.4645], ["O", 0.558, 0.6071, 0.8846], ["O", 0.6002, 0.8342, 0.7352], ["Al", 0.1034, 0.8138, 0.5343], ["O", 0.9503, 0.9202, 0.8421], ["O", 0.6002, 0.4253, 0.8393], ["O", 0.4055, 0.5609, 0.8161], ["Ti", 0.5173, 0.6947, 0.7078], ["Al", 0.5545, 0.5738, 0.829], ["O", 0.2167, 0.3424, 0.8178], ["O", 0.0419, 0.2516, 0.5304], ["O", 0.686, 0.6452, 0.7073], ["Ti", 0.6354, 0.3711, 0.62], ["Ti", 0.5653, 0.2792, 0.859], ["O", 0.5688, 0.7902, 0.9472], ["O", 0.7791, 0.5504, 0.5235], ["Ti", 0.573, 0.0013, 0.8428], ["O", 0.3969, 0.7794, 0.6021], ["O", 0.8815, 0.03, 0.7123], ["Ti", 0.9654, 0.1677, 0.7411], ["O", 0.6915, 0.7474, 0.4859], ["Al", 0.1364, 0.1335, 0.9287], ["O", 0.8885, 0.6937, 0.8406], ["Al", 0.6479, 0.609, 0.5117], ["Ti", 0.3216, 0.196, 0.8431], ["Ti", 0.5091, 0.6487, 0.5992], ["O", 0.2443, 0.2071, 0.4931], ["O", 0.9493, 0.0678, 0.7875], ["O", 0.3339, 0.4526, 0.6545], ["O", 0.0128, 0.4714, 0.8357], ["O", 0.4849, 0.6398, 0.6574], ["Ti", 0.3099, 0.4638, 0.8421], ["O", 0.0122, 0.0675, 0.4749], ["Ti", 0.2343, 0.8521, 0.6886], ["Al", 0.9354, 0.3592, 0.5168], ["O", 0.8381, 0.0773, 0.5464], ["Al", 0.4873, 0.7386, 0.9021], ["O", 0.6433, 0.3134, 0.9045], ["O", 0.1764, 0.1304, 0.5842], ["O", 0.7928, 0.2119, 0.7371], ["O", 0.8022, 0.5015, 0.8797], ["Al", 0.9247, 0.5849, 0.5265], ["O", 0.2789, 0.4344, 0.952], ["O", 0.2141, 0.0787, 0.8204], ["O", 0.1938, 0.9172, 0.7426], ["Al", 0.8768, 0.5412, 0.8344], ["O", 0.6218, 0.1171, 0.9835], ["O", 0.0648, 0.9637, 0.549], ["O", 0.2086, 0.3911, 0.5761], ["O", 0.9082, 0.6182, 0.6601], ["Al", 0.2548, 0.6952, 0.6075], ["O", 0.4072, 0.2403, 0.795], ["O", 0.4744, 0.3016, 0.6317], ["Ti", 0.0189, 0.7091, 0.643], ["Ti", 0.9287, 0.9346, 0.6668], ["O", 0.3843, 0.8979, 0.9828], ["O", 0.1297, 0.1548, 0.743], ["Ti", 0.9586, 0.7912, 0.8817], ["O", 0.6108, 0.4535, 0.6696], ["O", 0.7843, 0.0228, 0.6389], ["Ti", 0.7412, 0.1174, 0.6949], ["Ti", 0.2161, 0.2446, 0.5474], ["O", 0.3452, 0.7211, 0.9158], ["O", 0.4632, 0.9787, 0.7893], ["Ti", 0.0538, 0.336, 0.8169], ["Al", 0.7554, 0.5576, 0.6646], ["O", 0.9599, 0.3165, 0.7685], ["Ti", 0.7317, 0.8241, 0.622], ["O", 0.9174, 0.8219, 0.6185]]}, "structure_after_r2scan": {"lattice_angstrom": [[11.361, 0.0, 0.0], [0.0, 11.361, 0.0], [0.0, 0.0, 32.1]], "sites_fractional": [["Ge", 0.9716, 0.9819, 0.4307], ["Ge", 0.2824, 0.2676, 0.444], ["Ge", 0.0247, 0.5185, 0.4346], ["Ge", 0.2179, 0.741, 0.4472], ["Ge", 0.5455, 0.017, 0.4486], ["Ge", 0.7471, 0.2365, 0.4466], ["Ge", 0.4824, 0.4832, 0.4401], ["Ge", 0.7693, 0.7796, 0.4387], ["Ge", 0.133, 0.3671, 0.3984], ["Ge", 0.3879, 0.1174, 0.4044], ["Ge", 0.1253, 0.8726, 0.3965], ["Ge", 0.3728, 0.6365, 0.4034], ["Ge", 0.6286, 0.3724, 0.4008], ["Ge", 0.8668, 0.1316, 0.3943], ["Ge", 0.6285, 0.8829, 0.3959], ["Ge", 0.8738, 0.6273, 0.3979], ["Ge", 0.0024, 0.2509, 0.3534], ["Ge", 0.2554, 0.0024, 0.3559], ["Ge", 0.9988, 0.7501, 0.3526], ["Ge", 0.2538, 0.5049, 0.3556], ["Ge", 0.5028, 0.2466, 0.3558], ["Ge", 0.7497, 0.0028, 0.3509], ["Ge", 0.4992, 0.7513, 0.3552], ["Ge", 0.7486, 0.4984, 0.3548], ["Ge", 0.125, 0.125, 0.3097], ["Ge", 0.375, 0.375, 0.3097], ["Ge", 0.125, 0.625, 0.3097], ["Ge", 0.375, 0.875, 0.3097], ["Ge", 0.625, 0.125, 0.3097], ["Ge", 0.875, 0.375, 0.3097], ["Ge", 0.625, 0.625, 0.3097], ["Ge", 0.875, 0.875, 0.3097], ["Ge", 0.0, 0.0, 0.2654], ["Ge", 0.25, 0.25, 0.2654], ["Ge", 0.0, 0.5, 0.2654], ["Ge", 0.25, 0.75, 0.2654], ["Ge", 0.5, 0.0, 0.2654], ["Ge", 0.75, 0.25, 0.2654], ["Ge", 0.5, 0.5, 0.2654], ["Ge", 0.75, 0.75, 0.2654], ["Ge", 0.125, 0.375, 0.2212], ["Ge", 0.375, 0.125, 0.2212], ["Ge", 0.125, 0.875, 0.2212], ["Ge", 0.375, 0.625, 0.2212], ["Ge", 0.625, 0.375, 0.2212], ["Ge", 0.875, 0.125, 0.2212], ["Ge", 0.625, 0.875, 0.2212], ["Ge", 0.875, 0.625, 0.2212], ["Ge", 0.0, 0.25, 0.177], ["Ge", 0.25, 0.0, 0.177], ["Ge", 0.0, 0.75, 0.177], ["Ge", 0.25, 0.5, 0.177], ["Ge", 0.5, 0.25, 0.177], ["Ge", 0.75, 0.0, 0.177], ["Ge", 0.5, 0.75, 0.177], ["Ge", 0.75, 0.5, 0.177], ["Ge", 0.125, 0.125, 0.1327], ["Ge", 0.375, 0.375, 0.1327], ["Ge", 0.125, 0.625, 0.1327], ["Ge", 0.375, 0.875, 0.1327], ["Ge", 0.625, 0.125, 0.1327], ["Ge", 0.875, 0.375, 0.1327], ["Ge", 0.625, 0.625, 0.1327], ["Ge", 0.875, 0.875, 0.1327], ["Ge", 0.001, 0.9967, 0.0861], ["Ge", 0.2458, 0.2557, 0.0881], ["Ge", 0.997, 0.5025, 0.0876], ["Ge", 0.2499, 0.7467, 0.0863], ["Ge", 0.5002, 0.9994, 0.0924], ["Ge", 0.7506, 0.2482, 0.0891], ["Ge", 0.4978, 0.5017, 0.0862], ["Ge", 0.7543, 0.7468, 0.0872], ["Ge", 0.1168, 0.3783, 0.0418], ["Ge", 0.377, 0.1246, 0.0508], ["Ge", 0.1213, 0.8648, 0.04], ["Ge", 0.3773, 0.6295, 0.0377], ["Ge", 0.6196, 0.3659, 0.0451], ["Ge", 0.878, 0.1292, 0.0431], ["Ge", 0.624, 0.8778, 0.0488], ["Ge", 0.8753, 0.6218, 0.039], ["Ge", 0.9736, 0.2738, 0.9965], ["Ge", 0.2706, 0.9883, 0.0086], ["Ge", 0.0163, 0.7235, 0.9891], ["Ge", 0.2297, 0.5147, 0.9967], ["Ge", 0.5121, 0.2192, 0.0029], ["Ge", 0.7255, 0.0206, 0.0067], ["Ge", 0.4843, 0.7927, 0.9995], ["Ge", 0.7575, 0.4723, 0.0021], ["O", 0.1121, 0.6026, 0.6073], ["O", 0.7851, 0.4347, 0.6238], ["O", 0.4591, 0.5492, 0.7301], ["O", 0.8322, 0.4275, 0.6998], ["Al", 0.6167, 0.8462, 0.5261], ["Al", 0.3328, 0.3152, 0.9277], ["Ti", 0.0508, 0.0461, 0.8471], ["O", 0.3508, 0.5783, 0.5877], ["Al", 0.8787, 0.3305, 0.6545], ["O", 0.5781, 0.8807, 0.6449], ["O", 0.8321, 0.2718, 0.491], ["O", 0.7579, 0.8035, 0.8859], ["O", 0.0944, 0.7309, 0.884], ["O", 0.0876, 0.0159, 0.8987], ["O", 0.2649, 0.9406, 0.6448], ["O", 0.9643, 0.4765, 0.4834], ["O", 0.67, 0.5147, 0.9592], ["O", 0.7057, 0.9284, 0.8188], ["O", 0.2074, 0.0825, 0.9734], ["O", 0.7617, 0.9369, 0.9621], ["O", 0.4455, 0.1172, 0.8643], ["O", 0.0341, 0.3683, 0.6376], ["Ti", 0.9888, 0.0878, 0.5277], ["Ti", 0.4925, 0.9466, 0.7393], ["O", 0.4447, 0.0935, 0.6474], ["O", 0.2164, 0.5242, 0.88], ["Ti", 0.3711, 0.4176, 0.6017], ["O", 0.0419, 0.0336, 0.6371], ["O", 0.6273, 0.3491, 0.7549], ["Al", 0.7468, 0.7725, 0.7298], ["O", 0.9921, 0.7096, 0.5296], ["O", 0.6194, 0.1696, 0.8154], ["Ti", 0.6532, 0.472, 0.9046], ["O", 0.1664, 0.8115, 0.5875], ["O", 0.4404, 0.2551, 0.9576], ["O", 0.2378, 0.2138, 0.9012], ["O", 0.8109, 0.4843, 0.7895], ["O", 0.9034, 0.2202, 0.6083], ["O", 0.8756, 0.8817, 0.4567], ["Ti", 0.6696, 0.8935, 0.9188], ["O", 0.6982, 0.8808, 0.5709], ["Ti", 0.4613, 0.4293, 0.6917], ["O", 0.9716, 0.222, 0.6867], ["Ti", 0.2322, 0.0344, 0.7627], ["O", 0.5256, 0.8564, 0.8741], ["O", 0.3971, 0.8234, 0.7094], ["O", 0.6413, 0.2178, 0.5858], ["O", 0.211, 0.8055, 0.4966], ["O", 0.4345, 0.2809, 0.715], ["O", 0.3934, 0.3464, 0.8757], ["O", 0.6872, 0.6699, 0.6221], ["Ti", 0.4408, 0.9293, 0.6242], ["O", 0.8656, 0.3776, 0.9806], ["O", 0.137, 0.6254, 0.966], ["Al", 0.8546, 0.9392, 0.8005], ["O", 0.0219, 0.2235, 0.949], ["O", 0.0499, 0.8307, 0.681], ["O", 0.9692, 0.4548, 0.558], ["Al", 0.078, 0.4564, 0.5963], ["O", 0.007, 0.1972, 0.853], ["O", 0.6363, 0.6698, 0.8106], ["O", 0.7959, 0.8368, 0.6835], ["O", 0.6533, 0.033, 0.8909], ["O", 0.2231, 0.2087, 0.6657], ["O", 0.3859, 0.2646, 0.5651], ["Ti", 0.485, 0.1678, 0.5954], ["Al", 0.3618, 0.1702, 0.6855], ["O", 0.5603, 0.7068, 0.5464], ["O", 0.5509, 0.5315, 0.4846], ["Al", 0.2012, 0.6501, 0.9114], ["O", 0.9414, 0.7658, 0.9439], ["O", 0.5939, 0.083, 0.7263], ["O", 0.225, 0.7047, 0.6637], ["Al", 0.1506, 0.9702, 0.6015], ["Ti", 0.0808, 0.2035, 0.6448], ["O", 0.8284, 0.8044, 0.7746], ["O", 0.5402, 0.4805, 0.5891], ["O", 0.5321, 0.9386, 0.4952], ["Ti", 0.5446, 0.2217, 0.7658], ["O", 0.7324, 0.2349, 0.661], ["Ti", 0.7949, 0.3741, 0.7516], ["Al", 0.7413, 0.7641, 0.8283], ["Ti", 0.7847, 0.1282, 0.5962], ["O", 0.3546, 0.059, 0.7248], ["O", 0.1369, 0.6093, 0.4539], ["O", 0.375, 0.3838, 0.4602], ["O", 0.4719, 0.0139, 0.5774], ["O", 0.6399, 0.1342, 0.4646], ["O", 0.5441, 0.598, 0.8865], ["O", 0.6009, 0.8262, 0.737], ["Al", 0.1019, 0.81, 0.5356], ["O", 0.9443, 0.9117, 0.8467], ["O", 0.5901, 0.4199, 0.8384], ["O", 0.3939, 0.5567, 0.8173], ["Ti", 0.5181, 0.6857, 0.7091], ["Al", 0.5427, 0.5679, 0.8305], ["O", 0.2075, 0.3313, 0.8197], ["O", 0.0461, 0.2444, 0.5328], ["O", 0.6887, 0.6401, 0.7088], ["Ti", 0.6359, 0.3745, 0.6188], ["Ti", 0.5563, 0.275, 0.8576], ["O", 0.5588, 0.7811, 0.9496], ["O", 0.7744, 0.5554, 0.528], ["Ti", 0.5682, 0.9936, 0.8455], ["O", 0.3956, 0.78, 0.6029], ["O", 0.8832, 0.0263, 0.7117], ["Ti", 0.9632, 0.1554, 0.7429], ["O", 0.6925, 0.753, 0.487], ["Al", 0.1325, 0.1326, 0.931], ["O", 0.8806, 0.6826, 0.8424], ["Al", 0.6473, 0.6152, 0.5119], ["Ti", 0.3168, 0.1894, 0.8453], ["Ti", 0.5101, 0.6512, 0.5995], ["O", 0.2496, 0.2088, 0.4944], ["O", 0.9487, 0.0546, 0.7894], ["O", 0.336, 0.4496, 0.6556], ["O", 0.0012, 0.4563, 0.8418], ["O", 0.4876, 0.6437, 0.6577], ["Ti", 0.3011, 0.4556, 0.8428], ["O", 0.0193, 0.0635, 0.4746], ["Ti", 0.2364, 0.8411, 0.69], ["Al", 0.9416, 0.352, 0.5163], ["O", 0.8407, 0.0714, 0.5471], ["Al", 0.4766, 0.7311, 0.9045], ["O", 0.63, 0.3074, 0.9046], ["O", 0.1929, 0.122, 0.5852], ["O", 0.7926, 0.2005, 0.7402], ["O", 0.7889, 0.495, 0.8823], ["Al", 0.9217, 0.5793, 0.5273], ["O", 0.2783, 0.4359, 0.9541], ["O", 0.2112, 0.0699, 0.8223], ["O", 0.1884, 0.8957, 0.7452], ["Al", 0.8674, 0.5297, 0.8374], ["O", 0.6177, 0.1156, 0.9854], ["O", 0.0669, 0.9614, 0.5501], ["O", 0.2098, 0.3853, 0.5785], ["O", 0.907, 0.6168, 0.6606], ["Al", 0.255, 0.692, 0.6084], ["O", 0.4121, 0.2458, 0.8003], ["O", 0.481, 0.3062, 0.6332], ["Ti", 0.0152, 0.7062, 0.6409], ["Ti", 0.9283, 0.9305, 0.666], ["O", 0.3811, 0.9008, 0.9844], ["O", 0.1266, 0.1346, 0.7432], ["Ti", 0.9489, 0.7787, 0.8849], ["O", 0.6131, 0.4528, 0.6699], ["O", 0.7818, 0.0194, 0.6394], ["Ti", 0.7384, 0.1115, 0.6959], ["Ti", 0.2225, 0.2391, 0.5486], ["O", 0.3347, 0.7134, 0.9185], ["O", 0.4614, 0.9689, 0.7915], ["Ti", 0.0449, 0.324, 0.8209], ["Al", 0.7562, 0.5529, 0.6665], ["O", 0.9588, 0.3045, 0.7716], ["Ti", 0.7282, 0.8258, 0.6225], ["O", 0.9116, 0.8207, 0.6181]]}, "definitions": "The barrier for holes is the channel's valence edge less the insulator's, and that for electrons is the insulator's conduction edge less the channel's. By our own rule, the glass's valence edge passes over one filled level for every 20 anions, which in oxides usually puts it 0.2 to 0.7 eV under the highest, and with nitrogen can put it further. Its conduction edge passes over up to as many empty levels that are spread over fewer than ten atoms.", "run_times": ["r²SCAN and HSE06 on the channel's crystal in our DFT code (8 atoms): 44 s on 16 vCPUs (Intel Xeon).", "melt, quench and vibrations of the glass with PET-MAD, 6 runs (112 atoms): 2,667 to 2,996 s each on 4 vCPUs (AMD EPYC).", "r²SCAN relaxation of the glass in our DFT code, 6 runs (112 atoms): 187 to 575 s each on 16 vCPUs (AMD EPYC, Intel Xeon).", "levels of the glass in our DFT code, once with HSE06 and twice with dielectric-dependent PBE0, 6 runs (112 atoms): 313 to 1,207 s each on 16 vCPUs (AMD EPYC, Intel Xeon).", "melt and quench of the insulator on the channel with PET-MAD, 10 runs (244 atoms): 1,110 to 1,631 s each on 16 vCPUs (AMD EPYC, Intel Xeon).", "r²SCAN relaxation of the stack in our DFT code, 10 runs (244 atoms): 225 to 374 s each on 16 vCPUs (AMD EPYC, Intel Xeon)."]}